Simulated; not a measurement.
{"property": "formation energy and charge levels of a defect in a 2D semiconductor or insulator", "host": "monolayer PtSe₂ (1T)", "formula": "PtSe2", "defect": "F on a site of Se beside a vacancy on a site of Se across the layer", "symbol": "F_Se–v_Se(across)", "series": ["Atoms on a site of Se, beside a vacancy on a site of Se across the layer, in monolayer PtSe₂, with what is put in changing", "Monolayers with F on the site of an anion beside a vacancy on the site of an anion across the layer, with the host changing"], "method": "Plane-wave PAW DFT in our DFT code, on a free-standing monolayer that repeats only in its plane, with no symmetry and no vibrations. r²SCAN+rVV10 made 88 rough relaxations in a cell of 36 sites at one k-point, from different sites, remade bonds, random moves and net spins, and from the lowest neutral shapes among 120 relaxations in a learned potential. The search had no starts from the learned potential PET-MAD. In 3,051 other cases its starts gave a neutral form over 0.1 eV (4% of a typical gap) below the other first starts' in 1.0%, and such a form of another defect in 2.4%. That test covered only neutral states. r²SCAN+rVV10 relaxed the lowest few at each charge in the main cell of 75 sites at Γ, and HSE06, which has no dispersion here, relaxed the lowest few of those, and each charge's shape at the next. r²SCAN+rVV10 also tried HSE06's lowest. rev-vdW-DF2 relaxed only r²SCAN+rVV10's lowest, or failing that HSE06's. Each of these three functionals has its own lattice, which is held. Forces were brought under 0.025 eV/Å. The charges from −2 to +2 were tried. The screened hybrid is a single point on HSE06's structure. It is r²SCAN with a share of exact exchange that follows the sheet's calculated screening, from 6% at short range to 100% at long range. Spin–orbit coupling is only in the values that name it, which are single points with any moment along the normal. Each listed charge's lowest state in the main cell was tested by our DFT code's search for lower electronic states. A charged cell is corrected to a lone defect by our own form of the dielectric-slab correction (after Komsa and others, Phys. Rev. X 4, 031044), with r²SCAN+rVV10's static polarisabilities and the far atoms' potentials.", "lab_check_and_known_error": "This kind missed its lab check for levels, sites and ionisation energies, and passed it for the type of doping. The levels were measured by tunnelling in Mo and W dichalcogenides on substrates, while these sheets are free, and are themselves uncertain by 0.1 to 0.35 eV. With spin–orbit shifts added, HSE06's one-electron levels missed 21 measured depths by 0.30 eV on average (14% of the gap, against a mark of 10%), mostly by being shallower, and ordered 87% of clearly different pairs rightly. Its charge transition levels missed 12 by 0.29 eV (15%), the screened hybrid's by 0.27 (14%), and both ordered only 55% rightly. HSE06 had the measured type of doping in 24 of 26 cases, and the site, shape or spin in 10 of 14, some of them measured on thicker crystals, and two hosts' ionisation energies missed by 3% on average. Before doubtful measurements were set aside those were 25 of 29, 10 of 15 and, for three hosts, 6%. No formation energy was checked against a measurement. In r²SCAN+rVV10, and mostly in Mo and W dichalcogenides, a cell about twice as large moved formation energies and levels by 0.02 eV on average (under 1% of the mean energy or gap), though a shallow carrier's can move by 0.2. In that functional VASP repeated 49 formation energies to 0.02 eV on average (0.7% of their mean size), and 99 levels to under 0.01 eV (0.3% of the gap). In 59 cases from across this kind, a search with three times the starts found an HSE06 state that was over 0.1 eV lower (4% of a typical gap) at 10 of 195 charges, by up to 0.85 eV, though at none in a Mo or W dichalcogenide.", "definitions": "A defect counts as named while its guests stay near their sites and no other atom leaves its own by most of a bond. Other defects of the same atoms, such as swaps, weren't searched in full. Charge transition levels are thermodynamic, between the lowest shapes and spins found at each charge, and include the weakly screened energy of charging a sheet in vacuum. Of the band gaps, only the screened hybrid's and G₀W₀'s have that energy too, so a level just beyond another method's edge (a negative depth) can be inside a free sheet's gap. The screened hybrid's depths can be a few tenths of an eV too large, as its gap is mostly wider than G₀W₀'s and lacks spin–orbit coupling. A substrate or a dielectric would narrow the gap, and make donors and acceptors shallower. A carrier spreads over the cell if its mean weight on the outer half of the atoms is over 60% of that on all. A charge that is only such a carrier isn't counted, and a method that doesn't hold a charge has no value for its levels. A defect that is positive at mid-gap acts as a donor, and one that is negative as an acceptor, while a neutral one may still be a deep trap. There two charges are given where a level lies within 0.1 eV, and a neutral defect's spread carrier counts as given up. The screening length is 2π times the in-plane polarisability. One-electron levels are Kohn–Sham eigenvalues above that method's valence band, aligned by the far atoms with no charge correction. They're among the ten bands on either side of the last filled one, less those that spread over the cell. Without spin or spin–orbit coupling each holds two electrons. HSE06's solid reservoirs have r²SCAN+rVV10's cells, which are scaled to its own minimum unless they hold layers, chains or molecules. In a limit that is rich in one of the host's elements, the monolayer sets the other's, and no further compound is considered. A method in which the monolayer is unstable against its elements has no such limits. Heights count from the bent sheet, and nearest atoms are in Å from the defect's middle, with z along the normal. Moments are Hirshfeld's. A small v is a vacancy.", "notes": ["HSE06 suits metals poorly, so its formation energies that rest on metallic Pt are less sure, though the levels don't rest on that. In HSE06, r²SCAN+rVV10 and rev-vdW-DF2 that metal has a cohesion of about 4.9, 6.1 and 5.9 eV an atom.", "F_Se–v_Se(across)(+2) fits the model of its charge poorly, so its correction is less sure.", "In HSE06 the level to the charge -2 lies well inside the conduction band, and isn't listed."], "host_values": {"lattice_constants_Å": {"HSE06": [3.692], "r²SCAN+rVV10": [3.684], "rev-vdW-DF2": [3.719]}, "bonds_in_HSE06_Å": {"Pt–Se": [2.5]}, "band_gap_eV": {"HSE06": 1.98, "screened hybrid": 2.47, "r²SCAN+rVV10": 1.57, "rev-vdW-DF2": 1.3, "r²SCAN+rVV10 with spin–orbit coupling": 1.4, "G₀W₀ from r²SCAN, on HSE06's structure": 2.35}, "valence_band_from_the_vacuum_eV": {"HSE06": -6.13, "screened hybrid": -6.44, "r²SCAN+rVV10": -5.95, "rev-vdW-DF2": -5.86, "r²SCAN+rVV10 with spin–orbit coupling": -5.75}, "static_screening_length_in_r²SCAN+rVV10_Å": 45.9, "formation_energy_eV_per_formula_unit": {"HSE06": -1.55, "r²SCAN+rVV10": -1.06, "rev-vdW-DF2": -0.88}}, "formation_energy_when_neutral_eV": {"caution": "Some of these results are doubtful; see the notes after them.", "from F₂ gas and solid Se (P3_121)": {"HSE06": 1.65, "r²SCAN+rVV10": 1.35, "rev-vdW-DF2": 1.18}, "on the two limits": "They are lower bounds, since a guest's own compounds with the host's elements may form first, which can raise them by several eV.", "Pt-rich, with F from F₂ gas": {"HSE06": 0.1, "r²SCAN+rVV10": 0.29, "rev-vdW-DF2": 0.3}, "Se-rich, with F from F₂ gas": {"HSE06": 1.65, "r²SCAN+rVV10": 1.35, "rev-vdW-DF2": 1.18}, "notes_on_the_results": {"caution": ["The defect overlaps its images, so this value depends on the cell's size. In r²SCAN+rVV10 it moves by +0.23 eV from Γ to the zone's boundary."]}}, "energy_to_part_it_into_its_two_neutral_defects_eV": {"HSE06": -0.06, "r²SCAN+rVV10": -0.09, "rev-vdW-DF2": -0.09}, "charge_with_the_Fermi_level_at_mid_gap": {"HSE06": "0", "screened hybrid": "0", "r²SCAN+rVV10": "0", "rev-vdW-DF2": "0"}, "charges_stable_within_the_gap": {"HSE06": [1, 0, -1], "screened hybrid": [1, 0, -1]}, "charge_transition_levels": [{"transition": "(+2/+1)", "from_the_vacuum_eV": {"HSE06": -6.46, "screened hybrid": -6.51, "r²SCAN+rVV10": -6.54, "rev-vdW-DF2": -6.54, "r²SCAN+rVV10 with spin–orbit coupling": -6.53}, "above_the_valence_band_eV": {"HSE06": -0.33, "screened hybrid": -0.07, "r²SCAN+rVV10": -0.59, "rev-vdW-DF2": -0.68, "r²SCAN+rVV10 with spin–orbit coupling": -0.77}, "below_the_conduction_band_eV": {"HSE06": 2.31, "screened hybrid": 2.55, "r²SCAN+rVV10": 2.17, "rev-vdW-DF2": 1.99, "r²SCAN+rVV10 with spin–orbit coupling": 2.17}}, {"transition": "(+1/0)", "from_the_vacuum_eV": {"HSE06": -5.48, "screened hybrid": -5.48, "r²SCAN+rVV10": -5.44, "rev-vdW-DF2": -5.44, "r²SCAN+rVV10 with spin–orbit coupling": -5.43}, "above_the_valence_band_eV": {"HSE06": 0.65, "screened hybrid": 0.96, "r²SCAN+rVV10": 0.51, "rev-vdW-DF2": 0.42, "r²SCAN+rVV10 with spin–orbit coupling": 0.32}, "below_the_conduction_band_eV": {"HSE06": 1.33, "screened hybrid": 1.51, "r²SCAN+rVV10": 1.06, "rev-vdW-DF2": 0.89, "r²SCAN+rVV10 with spin–orbit coupling": 1.07}}, {"transition": "(0/-1)", "from_the_vacuum_eV": {"HSE06": -4.77, "screened hybrid": -4.76, "r²SCAN+rVV10": -4.64, "rev-vdW-DF2": -4.59, "r²SCAN+rVV10 with spin–orbit coupling": -4.62}, "above_the_valence_band_eV": {"HSE06": 1.36, "screened hybrid": 1.69, "r²SCAN+rVV10": 1.31, "rev-vdW-DF2": 1.27, "r²SCAN+rVV10 with spin–orbit coupling": 1.13}, "below_the_conduction_band_eV": {"HSE06": 0.62, "screened hybrid": 0.79, "r²SCAN+rVV10": 0.26, "rev-vdW-DF2": 0.04, "r²SCAN+rVV10 with spin–orbit coupling": 0.27}}], "agreement_of_the_methods": "HSE06, r²SCAN+rVV10 and rev-vdW-DF2 agree on the sign of the formation energy from the elements, and span 0.47 eV, or 28% of the largest. HSE06, screened hybrid, r²SCAN+rVV10 and rev-vdW-DF2 agree on its charge at mid-gap. From the vacuum, the 4 functionals' (+2/+1) levels span 0.08 eV, or 4% of HSE06's gap. From the vacuum, the 4 functionals' (+1/0) levels span 0.04 eV, or 2% of HSE06's gap. From the vacuum, the 4 functionals' (0/-1) levels span 0.18 eV, or 9% of HSE06's gap.", "states": [{"charge": 2, "method": "HSE06", "net_spin_μB": 1, "structure": "One F lies 0.38 Å inwards and 0.21 Å sideways from a site of Se, with 2 Pt at 2.21 Å. From it, that site's other neighbours are 1 Pt at 2.51 Å. A site of Se is empty, and around it Pt–Pt is 3.62 and 3.64 (×2) Å, against 3.69 Å in the perfect sheet. The two sites are 3.36 Å apart.", "largest_moments_μB": ["Se 0.14", "Pt 0.11", "Se 0.11", "Se 0.11", "Pt 0.10", "Pt 0.10"], "Bader_charges_e": ["F -0.68"], "one_electron_levels_in_the_gap_eV": {"HSE06": ["0.26: up, filled, 65% on Se, 34% on Pt", "1.21: up, empty, 56% on Se, 43% on Pt", "1.32: up, empty, 55% on Se, 42% on Pt", "1.50: up, empty, 55% on Se, 41% on Pt", "0.79: down, empty, 60% on Se, 39% on Pt", "1.42: down, empty, 54% on Se, 40% on Pt, 6% on F", "1.53: down, empty, 57% on Se, 42% on Pt", "1.75: down, empty, 57% on Se, 42% on Pt"], "r²SCAN+rVV10 with spin–orbit coupling": ["0.01: filled", "0.22: empty", "0.62: empty", "0.76: empty", "0.80: empty", "0.88: empty", "0.97: empty", "1.09: empty"]}, "charge_correction_eV": 2.82, "nearest_atoms": ["F -0.83 0.48 0.91", "Pt -0.98 -1.52 -0.01", "Pt 0.82 1.61 -0.01", "Pt 2.65 -1.53 0.05", "Pt -2.84 1.64 -0.07", "Se -2.81 -0.50 -1.36", "Se -0.98 2.68 -1.36", "Se 2.62 0.58 1.32", "Se 0.81 -2.56 1.32", "Se 2.60 2.65 -1.24", "Se -0.99 -3.57 -1.23", "Se -2.83 3.72 1.27", "Se -4.64 0.59 1.27", "Se -2.82 -2.56 1.27", "Se 0.81 3.72 1.27", "Se 2.65 -3.63 -1.28", "Se 4.46 -0.48 -1.28"]}, {"charge": 1, "method": "HSE06", "net_spin_μB": 0, "structure": "One F lies 0.31 Å inwards and 0.21 Å sideways from a site of Se, with 2 Pt at 2.20 Å. From it, that site's other neighbours are 1 Pt at 2.55 Å. A site of Se is empty, and around it Pt–Pt is 3.52 and 3.57 (×2) Å, against 3.69 Å in the perfect sheet. The two sites are 3.36 Å apart.", "Bader_charges_e": ["F -0.68"], "one_electron_levels_in_the_gap_eV": {"HSE06": ["0.50: filled, 61% on Se, 37% on Pt", "1.44: empty, 54% on Se, 41% on Pt, 5% on F", "1.48: empty, 56% on Se, 43% on Pt", "1.69: empty, 56% on Se, 43% on Pt"], "r²SCAN+rVV10 with spin–orbit coupling": ["0.19 (×2): filled", "0.82 (×2): empty", "0.91 (×2): empty", "1.12 (×2): empty"]}, "charge_correction_eV": 0.7, "nearest_atoms": ["F -0.83 0.48 1.01", "Pt 0.82 1.56 0.06", "Pt -0.94 -1.49 0.05", "Pt -2.84 1.64 -0.04", "Pt 2.63 -1.52 0.10", "Se -0.97 2.65 -1.32", "Se -2.78 -0.48 -1.32", "Se 0.83 -2.56 1.38", "Se 2.63 0.56 1.38", "Se 2.58 2.61 -1.19", "Se -0.97 -3.54 -1.19", "Se 2.64 -3.61 -1.26", "Se 4.45 -0.48 -1.26", "Se -2.83 3.73 1.29", "Se -2.83 -2.57 1.30", "Se -4.65 0.58 1.29", "Se 0.81 3.73 1.30"], "next_states_found": [{"higher_by_eV": {"HSE06": 0.21}, "net_spin_μB": 2, "structure": "One F lies 0.44 Å inwards and 0.16 Å sideways from a site of Se, with 2 Pt at 2.22 Å. From it, that site's other neighbours are 1 Pt at 2.42 Å. A site of Se is empty, and around it Pt–Pt is 3.64 and 3.67 (×2) Å, against 3.69 Å in the perfect sheet. The two sites are 3.36 Å apart."}]}, {"charge": 0, "method": "HSE06", "net_spin_μB": 1, "structure": "One F lies 0.18 Å inwards and 0.53 Å sideways from a site of Se, with 2 Pt at 2.14 Å. From it, that site's other neighbours are 1 Pt at 2.95 Å. A site of Se is empty, and around it Pt–Pt is 3.49 and 3.53 (×2) Å, against 3.69 Å in the perfect sheet. The two sites are 3.36 Å apart.", "largest_moments_μB": ["Pt 0.39", "Se 0.37"], "Bader_charges_e": ["F -0.67"], "one_electron_levels_in_the_gap_eV": {"HSE06": ["0.41: up, filled, 61% on Se, 37% on Pt", "0.63: up, filled, 64% on Se, 34% on Pt", "1.50: up, empty, 55% on Se, 43% on Pt", "1.68: up, empty, 56% on Se, 43% on Pt", "0.50: down, filled, 61% on Se, 37% on Pt", "1.53: down, empty, 55% on Se, 43% on Pt", "1.66: down, empty, 55% on Se, 43% on Pt", "1.82: down, empty, 55% on Se, 42% on Pt"], "r²SCAN+rVV10 with spin–orbit coupling": ["0.21 (×2): filled", "0.53: filled", "0.93 (×2): empty", "1.09: empty", "1.13: empty", "1.21: empty"]}, "nearest_atoms": ["F -0.69 0.40 1.18", "Pt -1.01 -1.43 0.13", "Pt 0.73 1.59 0.13", "Pt -3.01 1.74 -0.06", "Pt 2.52 -1.45 0.14", "Se -1.07 2.67 -1.24", "Se -2.85 -0.40 -1.24", "Se 0.74 -2.52 1.44", "Se 2.56 0.62 1.44", "Se 2.44 2.69 -1.15", "Se -1.11 -3.46 -1.15", "Se -2.95 -2.47 1.34", "Se 0.66 3.79 1.34", "Se 2.50 -3.54 -1.24", "Se 4.31 -0.39 -1.24", "Se -3.02 3.83 1.25", "Se -4.82 0.70 1.25"], "next_states_found": [{"higher_by_eV": {"HSE06": 0.0}, "net_spin_μB": 1, "structure": "One F lies 0.42 Å inwards and 0.12 Å sideways from a site of Se, with 3 Pt at 2.24 (×2) and 2.39 Å. A site of Se is empty, and around it Pt–Pt is 3.63 and 3.65 (×2) Å, against 3.69 Å in the perfect sheet. The two sites are 3.36 Å apart."}, {"higher_by_eV": {"HSE06": 0.26}, "net_spin_μB": 3, "structure": "One F lies 0.31 Å inwards and 0.57 Å sideways from a site of Se, with 2 Pt at 2.14 Å. From it, that site's other neighbours are 1 Pt at 2.91 Å. A site of Se is empty, and around it Pt–Pt is 3.60 and 3.62 (×2) Å, against 3.69 Å in the perfect sheet. The two sites are 3.36 Å apart."}]}, {"charge": -1, "method": "HSE06", "net_spin_μB": 2, "structure": "One F lies 0.26 Å inwards and 0.56 Å sideways from a site of Se, with 2 Pt at 2.14 Å. From it, that site's other neighbours are 1 Pt at 2.94 Å. A site of Se is empty, and around it Pt–Pt is 3.57 and 3.60 (×2) Å, against 3.69 Å in the perfect sheet. The two sites are 3.36 Å apart.", "largest_moments_μB": ["Pt 0.41", "Se 0.36", "Se 0.36", "Se 0.36", "Pt 0.35", "Pt 0.35", "Pt -0.28"], "Bader_charges_e": ["F -0.68"], "one_electron_levels_in_the_gap_eV": {"HSE06": ["0.26: up, filled, 68% on Se, 31% on Pt", "0.57: up, filled, 63% on Se, 35% on Pt", "0.63: up, filled, 61% on Se, 38% on Pt", "1.82: up, empty, 55% on Se, 45% on Pt", "0.52: down, filled, 61% on Se, 38% on Pt", "1.76: down, empty, 57% on Se, 43% on Pt", "1.88: down, empty, 54% on Se, 43% on Pt"], "r²SCAN+rVV10 with spin–orbit coupling": ["0.21: filled", "0.40: filled", "0.55: filled", "0.65: filled", "1.15: empty", "1.21: empty", "1.25: empty", "1.31: empty"]}, "charge_correction_eV": 0.75, "nearest_atoms": ["F -0.68 0.39 1.09", "Pt -1.06 -1.45 0.08", "Pt 0.73 1.64 0.08", "Pt -3.02 1.74 -0.05", "Pt 2.54 -1.47 0.08", "Se 0.73 -2.51 1.36", "Se 2.53 0.62 1.36", "Se -1.09 2.72 -1.23", "Se -2.90 -0.41 -1.23", "Se 2.45 2.75 -1.16", "Se -1.16 -3.49 -1.16", "Se 2.50 -3.56 -1.26", "Se 4.33 -0.39 -1.26", "Se -3.03 3.84 1.26", "Se -4.84 0.70 1.26", "Se 0.65 3.95 1.42", "Se -3.09 -2.53 1.42"], "next_states_found": [{"higher_by_eV": {"HSE06": 0.07}, "net_spin_μB": 0, "structure": "One F lies 0.27 Å inwards and 0.54 Å sideways from a site of Se, with 2 Pt at 2.13 Å. From it, that site's other neighbours are 1 Pt at 2.92 Å. A site of Se is empty, and around it Pt–Pt is 3.57, 3.60 and 3.64 Å, against 3.69 Å in the perfect sheet. The two sites are 3.36 Å apart. Its moments are opposed (a broken-symmetry state), so this isn't a true gap between multiplets."}, {"higher_by_eV": {"HSE06": 0.23}, "net_spin_μB": 4, "structure": "One F lies 0.31 Å inwards and 0.54 Å sideways from a site of Se, with 2 Pt at 2.14 Å. From it, that site's other neighbours are 1 Pt at 2.90 Å. A site of Se is empty, and around it Pt–Pt is 3.61 and 3.66 (×2) Å, against 3.69 Å in the perfect sheet. The two sites are 3.37 Å apart."}]}], "lowest_neutral_shapes_of_the_search": [{"method": "r²SCAN+rVV10, roughly, in the small cell", "above_the_lowest_eV": 0.0, "net_spin_μB": 1, "structure": "One F lies 0.24 Å inwards and 0.48 Å sideways from a site of Se, with 2 Pt at 2.15 Å. From it, that site's other neighbours are 1 Pt at 2.89 Å. A site of Se is empty, and around it Pt–Pt is 3.51 and 3.53 (×2) Å, against 3.68 Å in the perfect sheet. The two sites are 3.40 Å apart."}, {"method": "r²SCAN+rVV10, roughly, in the small cell", "above_the_lowest_eV": 0.07, "net_spin_μB": 1, "structure": "One F lies 0.41 Å inwards and 0.12 Å sideways from a site of Se, with 3 Pt at 2.24 (×2) and 2.40 Å. A site of Se is empty, and around it Pt–Pt is 3.58 and 3.64 (×2) Å, against 3.68 Å in the perfect sheet. The two sites are 3.40 Å apart."}, {"method": "r²SCAN+rVV10, roughly, in the small cell", "above_the_lowest_eV": 1.78, "net_spin_μB": 1, "structure": "One Pt lies 0.54 Å inwards and 0.85 Å sideways from a site of Se, with 1 F at 1.98 Å, 3 Se at 2.41, 2.72 and 2.97 Å and 2 Pt at 2.70 and 2.73 Å. One F lies 1.18 Å outwards and 1.06 Å sideways from a site of Se, with 1 Pt at 1.98 Å. A site of Se is empty, and around it Pt–Pt is 3.61 Å, against 3.68 Å in the perfect sheet. A site of Pt is empty, and around it Se–Se is 2.45, 3.35, 3.46 and 3.50 (×2) Å, against 3.40 and 3.68 Å in the perfect sheet. Of the host's atoms, these have drawn together: Se–Se from 3.40 to 2.45 Å."}, {"method": "r²SCAN+rVV10, roughly, in the small cell", "above_the_lowest_eV": 1.89, "net_spin_μB": 1, "structure": "One Se lies 0.25 Å outwards and 1.38 Å sideways from a site of Se, with 3 Pt at 2.40, 2.55 and 2.61 Å. From it, that site's other neighbours are 1 Pt at 3.84 Å. One F lies 0.07 Å inwards and 0.30 Å sideways from a site of Se, with 2 Pt at 2.25 Å. From it, that site's other neighbours are 1 Pt at 2.84 Å. A site of Se is empty, and around it Pt–Pt is 3.04, 3.37 and 3.43 Å, against 3.68 Å in the perfect sheet. Of the host's atoms, these have drawn together: Pt–Pt from 3.68 to 3.04 Å. Of the host's atoms, these have drawn apart: Pt–Se from 2.51 to 3.87 Å."}], "run_times": ["r²SCAN+rVV10 single point in our DFT code (36 atoms): 16 s on 4 vCPUs (AMD EPYC).", "r²SCAN+rVV10 rough relaxations of the search, up to eight in turn, in our DFT code, 21 runs (35 atoms): 35 to 1,546 s each on 4 vCPUs (AMD EPYC 9755).", "relaxations with a learned potential, and not DFT (35 atoms): 3 s on one shared H100.", "r²SCAN+rVV10 single point in our DFT code, 7 runs (74 to 75 atoms): 33 to 196 s each on 16 vCPUs (AMD EPYC, AMD EPYC 9755).", "r²SCAN+rVV10 relaxation in our DFT code, 12 runs (74 atoms): 96 to 307 s each on 16 vCPUs (AMD EPYC 9755).", "HSE06 single point in our DFT code (75 atoms): 195 s on 16 vCPUs (AMD EPYC).", "HSE06 relaxation in our DFT code, 19 runs (74 atoms): 17 to 38 s each on one H100.", "HSE06 search for a lower electronic state in our DFT code, 7 runs (74 atoms): 33 to 54 s each on one H100.", "r²SCAN+rVV10 search for a lower electronic state in our DFT code, 7 runs (74 atoms): 324 to 2,104 s each on 16 vCPUs (AMD EPYC 9755).", "screened hybrid single point in our DFT code (75 atoms): 23 s on one H200.", "screened hybrid single point with a search for a lower electronic state in our DFT code, 5 runs (74 atoms): 38 to 91 s each on one H100.", "rev-vdW-DF2 single point in our DFT code (75 atoms): 33 s on 16 vCPUs (AMD EPYC).", "rev-vdW-DF2 relaxation with a search for a lower electronic state in our DFT code, 5 runs (74 atoms): 118 to 311 s each on 16 vCPUs (AMD EPYC 9755, Intel Xeon 6975P-C).", "r²SCAN+rVV10 spin–orbit single point in our DFT code (75 atoms): 12 s on one H100.", "r²SCAN+rVV10 spin–orbit single point with a search for a lower electronic state in our DFT code, 5 runs (74 atoms): 20 to 54 s each on one H100."]}